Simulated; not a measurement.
{"formula": "Sr5Ga6O14", "space_group": "P2_1/c", "property": "point defect", "of": {"defect": "interstitial Ga"}, "method": {"name": "HSE06 supercell at one k-point, with the atoms held where r²SCAN left them after a search in PBEsol, and corrected for its size", "program": "VASP 6.6.1, with our DFT code for the band gap and the permittivities, and pydefect 0.10.1 for the correction", "known_error": "This sort of defect wasn't checked systematically, but donors' levels deeper than 0.1 eV were 0.3 eV from measured ones on average, and anion vacancies' 0.5 eV."}, "notes": ["Charges from +3 to +1 were calculated, in a supercell of 100 atoms whose images lie 11.6 Å apart. There, at one mean-value k-point, away from Γ, VASP relaxed eight defect structures with PBEsol, and then, with r²SCAN, the best at each charge that the defect held. A relaxation stops, often at its first step in the second functional, once it is predicted to gain under 4 meV more in the first or 8 meV in the second, and that gain is counted. One that runs out of steps may have up to 50 meV left. The size correction (after Kumagai and Oba) uses a static permittivity of 8.2 to 12.2 by axis.", "Only its likeliest places were calculated, so a lower one may have been missed. Only the nearest neighbours are listed, so longer bonds may be left out.", "The remaining notes are on the crystal's structure and ground state.", "The measured crystal that matches it was made under high pressure, and may be only metastable at normal pressure.", "The gap in r²SCAN is typically 20 to 30% too narrow, by our tests."], "caution": "Some of these results are doubtful; see the notes after them.", "structure": {"cell": {"a": 8.156, "b": 8.191, "c": 10.894, "beta": 92.33}, "sites": [["Sr", "2a", 0, 0, 0], ["Sr", "4e", 0.1593, 0.09, 0.469], ["Sr", "4e", 0.4083, 0.7477, 0.0026], ["Ga", "4e", 0.1043, 0.7287, 0.7394], ["Ga", "4e", 0.2688, 0.0862, 0.753], ["Ga", "4e", 0.3867, 0.0598, 0.2122], ["O", "4e", 0.1015, 0.1816, 0.8377], ["O", "4e", 0.1058, 0.7208, 0.9056], ["O", "4e", 0.1633, 0.5774, 0.1618], ["O", "4e", 0.228, 0.5819, 0.6515], ["O", "4e", 0.3369, 0.2381, 0.6387], ["O", "4e", 0.4133, 0.0586, 0.3771], ["O", "4e", 0.4243, 0.0104, 0.8654]], "relaxed_in": "r²SCAN", "starting_structure": "a measured one from the Crystallography Open Database"}, "values": {"host_band_gap_eV": 4.76, "stable_charges": null, "transition_levels": [{"charges": "+3/+1", "above_valence_band_eV": 2.76, "below_conduction_band_eV": 2.0}, {"charges": "+1/0", "above_valence_band_eV": null, "below_conduction_band_eV": null}]}, "ground_state": {"method": "r²SCAN", "program": "our DFT code", "energy_above_hull_meV_per_atom": 4, "magnetic_order": "none"}, "notes_on_the_results": {"notes": ["VASP then ran HSE06 on three of the defect's structures and on the perfect cell, with the atoms held. Those are the states that were stable in r²SCAN or might become so, and the hybrid hasn't tested any other charge. The valence-band top is the perfect cell's highest level, moved by r²SCAN's step from its k-point to the true top, and the gap of 4.8 eV is HSE06's by our DFT code.", "The study in r²SCAN has these doubts. No charge more negative than +1 was calculated. The defect may rearrange again to take more carriers, so which of those are stable isn't known. The hybrid ran only on its structures, so a level beside a charge of 0 isn't settled here either.", "As the Fermi level rises through the gap, the defect's charge seems to go from +3 to +1, then 0. (+3/+1) lies 2.76 eV above the valence-band top and 2.00 eV below the conduction-band bottom. It takes more than one electron at once (negative U), and there the charge +2 lies 0.46 eV higher. (+1/0) is shallow: no supercell had that charge, and a hydrogen-like model with a calculated band mass of 0.37 free-electron masses binds it by roughly 0.045 eV. No negative state was found to be stable in the gap.", "Counting from the valence-band top, the study from r²SCAN's energies, in the same gap, has (+3/+1) at 2.64 eV; (+1/0) shallow, about 0.045 eV from the conduction-band bottom by a hydrogen-like model. Not all of that study's levels are settled.", "At a charge of +3, it has 5 O at 1.94 to 2.03 Å, and one Sr atom has moved 0.8 Å away from it. At a charge of +1, it has 3 O at 2.06 to 2.33 Å and 1 Ga at 2.50 Å.", "No run was made at a charge of 0, so a deeper state there isn't ruled out. No run was made at a negative charge, since the search stops where PBEsol shows no level of the defect's own for more electrons, so such a state isn't ruled out. No search was made for a distortion that traps its electron on the host's atoms, and one so light is taken to stay free.", "HSE06 often makes so wide a gap too narrow, by a few tenths of an eV or, in the widest, by over 2 eV, so levels may lie further from one edge or both than is given, and one just inside the true gap may be missed."]}, "run_times": {"this_property": ["Our DFT code, r²SCAN single point (50 atoms, 18 k-points): 12 s on 16 vCPUs (AMD EPYC).", "Our DFT code, HSE06 single point with band energies (50 atoms, 8 k-points, bands at 1 k-point): 2.8 min on 32 vCPUs (AMD EPYC).", "Our DFT code, r²SCAN single point with band energies (50 atoms, 36 k-points, bands at 4 k-points): 19 s on 16 vCPUs (AMD EPYC).", "Our DFT code, r²SCAN DFPT Γ-point phonons, permittivity and Born charges with their ground state (50 atoms, 18 k-points, further k-points of its own for the field's response): 5.1 min on 16 vCPUs (AMD EPYC).", "pydefect, finite-size charge corrections, 14 runs: 2 to 3 s each on 4 vCPUs, summing to 34 s.", "Its runs, timed or not, include those on the perfect crystal, and the semilocal search for the defect's structures."]}}